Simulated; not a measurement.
{"formula": "MnRu2Ir5", "space_group": "I4/mmm", "property": "orbital make-up of the electronic states", "method": {"name": "r²SCAN, with Löwdin's projections of the states", "program": "our DFT code", "known_error": "In our tests on 61 crystals, our DFT code and VASP agreed within 0.05 eV on a centre and 1 point on a share nine times in ten, but another choice of orbitals often changes a share by 10 to 60% of itself, and typically moves a centre by 0.1 eV, or by 0.3 for an early metal's d and 0.7 for a metal's p."}, "notes": ["Our DFT code projects the states on free atoms' orbitals, made orthogonal by Löwdin's method, and our own script averages over energy, so counts and shares are approximate.", "A shell's centre is the mean energy of the middle 80% of its filled states, over all its element's atoms, and its marks are the means around their 10% and 90% points. Its count includes its share of the bonds, so a formally empty shell has one too.", "Energies are from the Fermi level, and states are counted down to −12 eV. A shell may have gaps between its marks, so its centre is a mean and needn't be a level. Weight in a distant band can pull a mark far out, and the centre too.", "Densities of states are of both spins, and are converged to about 5%, except beside narrow peaks and in dips. Those at the Fermi level are averaged over about 0.1 eV, so beside a steep edge they take in its tail.", "The rest of the states lies in shells that aren't named, such as most elements' outer s, or in no orbital, as between the atoms. Most metals' empty p shells aren't projected on, so their neighbours' counts and shares take in part of that weight.", "These states are calculated without spin–orbit coupling, which would split Ir 5d.", "The remaining notes are on the crystal's structure and ground state.", "r²SCAN can give a metal moments that are too large, or that the real one lacks, and can choose the wrong order."], "structure": {"cell": {"a": 3.808, "c": 15.34}, "sites": [["Mn", "2a", 0, 0, 0], ["Ru", "4e", 0, 0, 0.2491], ["Ir", "2b", 0, 0, 0.5], ["Ir", "8g", 0, 0.5, 0.127]], "relaxed_in": "r²SCAN", "starting_structure": "a calculated one from the Alexandria database"}, "values": {"filled_shells": {"Mn 3d": {"electrons_per_atom": 5.6, "centre_eV": -2.99, "lower_mark_eV": -5.5, "upper_mark_eV": -1.0}, "Ru 4d": {"electrons_per_atom": 7.1, "centre_eV": -3.39, "lower_mark_eV": -6.3, "upper_mark_eV": -0.7}, "Ir 5d": {"electrons_per_atom": 7.9, "centre_eV": -3.69, "lower_mark_eV": -6.4, "upper_mark_eV": -0.9}}, "states_at_the_fermi_level_per_eV_per_atom": 0.78, "mean_states_per_eV_per_atom_in_ranges_from_the_fermi_level": {"−1.5 to 0 eV": 1.0, "−0.3 to 0 eV": 0.87, "0 to 0.3 eV": 0.78, "0 to 1.5 eV": 0.92}, "shares_at_the_fermi_level_percent": {"Ir 5d": 56, "Ru 4d": 30, "Mn 3d": 7, "the rest": 7}, "states_at_the_fermi_level_per_eV_per_atom_of_its_element": {"Mn 3d": 0.45, "Ru 4d": 0.94, "Ir 5d": 0.7}}, "ground_state": {"method": "r²SCAN", "program": "our DFT code", "energy_above_hull_meV_per_atom": 14, "magnetic_order": "ferromagnetic"}, "notes_on_the_results": {"notes": ["Within 1.5 eV of the Fermi level the density of states, per eV and atom and averaged over about 0.1 eV, is highest (1.23) at −1.25 eV. Within 1.5 eV of the Fermi level it is lowest (0.78) at +0.05 eV."]}, "run_times": {"this_property": ["Our DFT code, r²SCAN single point with density of states (8 atoms, 10×10×10 k-mesh, 18×18×18 k-mesh for the density of states, spin-polarised): 69 s on 16 vCPUs (AMD EPYC)."]}}